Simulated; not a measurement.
{"formula": "Sr11In7", "space_group": "Fm-3m", "property": "surface energy and work function", "of": {"face": "(1 0 0)", "terminations": ["4 Sr, with 4 Sr at 0.68 Å and 4 In at 1.07 Å beneath it as cut", "Sr6In4, with 4 Sr at 2.31 Å beneath it as cut"]}, "method": {"name": "r²SCAN on a slab", "program": "dft", "known_error": "In our r²SCAN tests on four faces of Fe and Ni, work functions were 0.25 to 1.0 eV too low, and Fe's mean surface energy matched measurement; other magnets' are untested."}, "notes": ["The slab was started in the crystal's magnetic order, and no other was tried at the face.", "The surface stress is rough: in our test on one face of a metal, it went from 0.8 to 1.9 N/m with the mesh and the thickness.", "The cut breaks 15.1 Sr–Sr (4.00 to 4.34 Å) and 10.7 Sr–In (3.43 to 3.89 Å) bonds per nm², for the two new faces together.", "The slab's two sides differ, so its energy and stress are their means, and any pair of numbers is in the order of the terminations.", "The slab is bare and stoichiometric. A learned potential (PET-OMat) chose its cut and starting positions, from which r²SCAN relaxed it, with its middle held. A reconstruction may have been missed, and no other thickness was tried."], "caution": "The crystal's structure or ground state is in some doubt; see the notes after the results.", "structure": {"cell": {"a": 17.815}, "sites": [["Sr", "4a", 0, 0, 0], ["Sr", "4b", 0.5, 0.5, 0.5], ["Sr", "32f", 0.3705, 0.3705, 0.3705], ["Sr", "48h", 0, 0.1677, 0.1677], ["In", "24e", 0.2813, 0, 0], ["In", "32f", 0.19, 0.19, 0.19]], "relaxed_in": "r²SCAN", "starting_structure": "a calculated one from the Materials Project", "slab": {"atoms": 72, "thickness_A": 17.8, "surface_cell": {"a": 12.6, "b": 12.6, "gamma": 90.0}}}, "values": {"mean_surface_energy_J_per_m2": 0.51, "work_function_eV": [2.51, 2.88], "mean_tensile_surface_stress_averaged_over_directions_N_per_m": 0.4, "outer_atoms_move_out_from_slab_middle_A": [{"Sr": -0.18}, {"Sr": {"least": -0.01, "greatest": 0.23}, "In": -0.19}]}, "ground_state": {"method": "r²SCAN", "program": "dft", "energy_above_hull_meV_per_atom": 11, "magnetic_order": "antiferromagnetic"}, "notes_on_the_results": {"notes": ["Another cut of this face gives 0.58 J/m², as the mean of its two sides.", "Another cut of this face gives 0.58 J/m².", "The remaining notes are on the crystal's structure and ground state.", "DFT often gives a metal weak moments that the real one lacks, so this one's may not be real."]}, "run_times": {"this_property": ["The learned potential PET-OMat, first guess at the structure, which DFT may not use (72 atoms): 13 s on 4 vCPUs (AMD EPYC).", "The learned potential PET-OMat, screening and relaxations of candidate slabs, 3 runs (at most 96 atoms): from 54 s (1 face) to 2.3 min (3 faces) on 16 vCPUs (AMD EPYC), summing to 4.6 min.", "r²SCAN relaxation in a fixed cell, 4 runs (72 atoms, 6 k-points, spin-polarised, cell with vacuum): from 6.7 min (5 steps) to 10 min (6 steps) on 32 vCPUs (AMD EPYC), summing to 35 min.", "r²SCAN relaxation in a fixed cell, 5 runs (72 atoms, 9 k-points, spin-polarised, cell with vacuum): from 5.2 min (5 steps) to 18 min (9 steps) on 16 vCPUs (AMD EPYC), summing to 49 min.", "r²SCAN single point, 9 runs (72 atoms, spin-polarised): from 3.9 min (100 k-points) to 21 min (25 k-points, cell with vacuum) on 16 vCPUs (AMD EPYC), summing to 1.7 h.", "Together these used 60 vCPU-hours.", "These runs were for 6 cuts of its faces together."]}}